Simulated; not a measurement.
{"formula": "Pd2Pt3Ag", "space_group": "P-3m1", "property": "plasma frequency and Fermi velocity", "method": {"name": "r²SCAN", "program": "The DFT code and BoltzTraP2 26.3.1", "known_error": "In our tests on 28 metals, its plasma frequencies missed the measured ones by 13% in the median and were mostly too high, most of all in the magnets Fe and FeSn, at 1.7 and 2.6 times the measured."}, "notes": ["BoltzTraP2 interpolated the bands from 231 irreducible k-points. The sums over the Fermi surface are at 300 K, without spin–orbit coupling. The plasma frequency is Drude's, unscreened. All electrons are taken to have one mean free path λ, which isn't calculated. Correlations that make electrons heavier are left out.", "These are the figures of the magnetic order that is given, and can change much with that order."], "caution": "The crystal's structure or ground state is in some doubt; see the notes after the results.", "values": {"plasma_frequency_eV": 6.18, "rms_fermi_velocity_1e5_m_per_s": 4.19, "resistivity_times_mean_free_path_1e-16_ohm_m2": 6.7, "lowest_plasma_frequency_eV": 3.98, "highest_plasma_frequency_eV": 7.03, "resistivity_times_mean_free_path_along_best_axis_1e-16_ohm_m2": 5.33, "resistivity_times_mean_free_path_along_worst_axis_1e-16_ohm_m2": 13.8, "spin_polarisation_of_current_percent": 3}, "structure": {"cell": {"a": 2.767, "c": 13.944}, "sites": [["Pd", "2d", "1/3", "2/3", 0.1634], ["Pt", "1a", 0, 0, 0], ["Pt", "2d", "1/3", "2/3", 0.6715], ["Ag", "1b", 0, 0, 0.5]], "relaxed_in": "r²SCAN", "starting_structure": "a calculated one from the Open Quantum Materials Database"}, "ground_state": {"method": "r²SCAN", "program": "dft", "energy_above_hull_meV_per_atom": 11, "magnetic_order": "ferromagnetic", "kind_of_order_is_decided_in_this_method": false}, "notes_on_the_results": {"notes": ["The plasma frequency is 7.03 eV in the ab plane and 3.98 along c, with a root mean square of 6.18.", "The resistivity times λ is 5.33 × 10⁻¹⁶ Ω m² in the ab plane and 13.8 along c, with a harmonic mean of 6.70.", "The mean plasma frequency is 4.44 eV for the majority spin and 4.30 eV for the minority spin, which add in squares. In these sums the two spins have 0.37 and 0.92 states per eV and atom, with root-mean-square velocities of 5.61 and 3.45 × 10⁵ m/s. With one relaxation time, the current's spin polarisation is 3%, in favour of the majority spin.", "The remaining notes are on the crystal's structure and ground state.", "The magnetic order is undecided, since the lowest states are too close to rank with confidence. DFT often gives a metal weak moments that the real one lacks, so this one's may not be real.", "The moments vanish in a run with spin–orbit coupling, so the magnetic order that is given may exist only without it."]}, "run_times": {"this_property": ["r²SCAN single point with band energies, 3 runs (6 atoms, 1,296 k-points, spin-polarised): from 11 s (bands at 101 k-points) to 23 s (bands at 320 k-points) on 16 vCPUs (AMD EPYC), summing to 51 s.", "BoltzTraP2, band interpolation and Boltzmann transport, 2 runs (6 atoms, 27 bands): 58 s (231 irreducible k-points) and 63 s (101 irreducible k-points) on 4 vCPUs (AMD EPYC).", "Together these used 22 vCPU-minutes."]}}